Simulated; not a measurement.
{"formula": "C16H20ClNO2", "space_group": "P-1", "property": "spin–orbit splittings at the band edges", "method": {"name": "r²SCAN with spin–orbit coupling", "program": "dft", "known_error": "In our tests on 11 semiconductors with no atom heavier than tellurium, r²SCAN's split-off energies were typically 5% under the measured ones (in Carrier and Wei, arXiv:cond-mat/0403409), while its gaps are usually too narrow, and its spin splittings have had only one test against measurement (Sakano et al., arXiv:1205.3005)."}, "notes": ["The bands, and so the gap, were made self-consistent with spin–orbit coupling, with no atom moved.", "The crystal has an inversion, which with time reversal keeps every level twofold, so no band's spins are split.", "Coordinates of k are in the reciprocal axes of the conventional cell.", "The remaining notes are on the crystal's structure and ground state.", "In a crystal of molecules, the gap in r²SCAN+rVV10 was typically 35 to 45% narrower than by G₀W₀ in our tests."], "values": {"r²SCAN_gap_without_the_coupling_eV": 3.73, "r²SCAN_gap_with_the_coupling_eV": 3.73, "valence_top_at": "zone-boundary point k = (0, 0.5, 0)", "conduction_bottom_at": "zone-boundary point k = (0, 0.5, −0.5)", "valence_spin_splitting_meV": 0, "valence_spin_splitting_coefficient_α_eV_Å": 0, "conduction_spin_splitting_meV": 0, "conduction_spin_splitting_coefficient_α_eV_Å": 0}, "structure": {"cell": {"a": 6.819, "b": 9.802, "c": 11.187, "alpha": 111.43, "beta": 99.32, "gamma": 93.09}, "sites": [["C", "2i", 0.017, 0.2297, 0.386], ["C", "2i", 0.0202, 0.5117, 0.7977], ["C", "2i", 0.0305, 0.8601, 0.8659], ["C", "2i", 0.0459, 0.7347, 0.736], ["C", "2i", 0.0702, 0.406, 0.2702], ["C", "2i", 0.0792, 0.62, 0.2067], ["C", "2i", 0.1244, 0.8932, 0.6079], ["C", "2i", 0.1822, 0.8325, 0.9692], ["C", "2i", 0.2256, 0.5636, 0.8826], ["C", "2i", 0.2737, 0.6596, 0.2735], ["C", "2i", 0.2708, 0.4491, 0.3371], ["C", "2i", 0.2701, 0.7188, 0.7597], ["C", "2i", 0.3422, 0.8631, 0.6278], ["C", "2i", 0.3692, 0.5729, 0.333], ["C", "2i", 0.4037, 0.8469, 0.7587], ["C", "2i", 0.4088, 0.2375, 0.6444], ["H", "2i", 0.002, 0.6852, 0.1581], ["H", "2i", 0.0234, 0.3304, 0.4731], ["H", "2i", 0.07, 0.9687, 0.8642], ["H", "2i", 0.0809, 0.9014, 0.5123], ["H", "2i", 0.1193, 0.1471, 0.1129], ["H", "2i", 0.11, 0.9999, 0.6826], ["H", "2i", 0.1108, 0.7927, 0.0325], ["H", "2i", 0.1692, 0.199, 0.3892], ["H", "2i", 0.2258, 0.5671, 0.9814], ["H", "2i", 0.2902, 0.9289, 0.029], ["H", "2i", 0.3034, 0.6136, 0.6921], ["H", "2i", 0.3373, 0.4921, 0.8449], ["H", "2i", 0.3449, 0.3884, 0.3912], ["H", "2i", 0.3084, 0.2576, 0.7145], ["H", "2i", 0.3592, 0.7609, 0.5488], ["H", "2i", 0.351, 0.1404, 0.5553], ["H", "2i", 0.389, 0.9501, 0.8376], ["H", "2i", 0.4424, 0.9516, 0.624], ["H", "2i", 0.4505, 0.7368, 0.9422], ["H", "2i", 0.4401, 0.1739, 0.2252], ["O", "2i", 0.3993, 0.7834, 0.2955], ["O", "2i", 0.4373, 0.3641, 0.6097], ["N", "2i", 0.2981, 0.7139, 0.8935], ["Cl", "2i", 0.2917, 0.2318, 0.9464]], "relaxed_in": "r²SCAN+rVV10", "starting_structure": "a measured one from the Crystallography Open Database"}, "ground_state": {"method": "r²SCAN+rVV10", "program": "dft", "energy_above_hull_meV_per_atom": 171, "magnetic_order": "none"}, "notes_on_the_results": {"notes": ["Without the coupling, neither edge is a threefold level that lies clear of the other bands, so no split-off energy is given.", "The remaining notes are on the crystal's structure and ground state.", "Its volume ends 5% smaller than in the measured structure from which it began. The calculation leaves out thermal and zero-point expansion."]}, "run_times": {"this_property": ["r²SCAN single point, 2 runs (80 atoms): 13 s (16 k-points) and 29 s (60 k-points) on 16 vCPUs (Intel Xeon).", "r²SCAN single point with band energies, 2 runs (80 atoms, 16 k-points): 47 s (bands at 81 k-points) and 53 s (bands at 44 k-points) on 16 vCPUs (Intel Xeon).", "r²SCAN+SOC single point with band energies (80 atoms, 16 k-points, with a search for the band edges over many further k-points): 43 s on 16 vCPUs (Intel Xeon).", "Together these used 49 vCPU-minutes."]}}